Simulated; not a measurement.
{"property": "adsorption energy", "adsorbate": "Cl2", "adsorbate_name": "chlorine", "adsorbate_formula": "Cl2", "surface": "TiN(111), with a full layer of O in the places of the next N", "series": ["Adsorption of chlorinating gases on TiN(111), with a full layer of O in the places of the next N, changing the gas", "Adsorption of Cl2 on TiN(111), changing how the surface is ended"], "definition": "The energy of the slab with one adsorbate, less those of the relaxed clean slab and the free adsorbate, so that a negative one means binding. It has no zero-point, thermal or spin–orbit term.", "method": "Plane-wave PAW DFT, with a dipole correction and Gaussian smearing of 0.2 eV, extrapolated to none. r²SCAN+rVV10 relaxed the slabs at a cutoff of 570 eV with a shifted 2×2 mesh, and their energies are single points with a shifted 3×3 mesh. rev-vdW-DF2 and vdW-DF2 each relaxed the lowest structure and its references again, with no search of its own (so a looser form may be lower in it) and with the slab scaled to its own lattice, at 510 eV (570 for vdW-DF2). The free adsorbate is in a box, at Γ with 0.01 eV of smearing. The DFT code's cutoffs are the middle of a smooth edge, and its single points have its search for lower electronic states. The slab's runs have no spin.", "slab": "The slab was cut from the bulk crystal, with 7 atomic layers, of which 4 are Ti. The lowest 3 are held at the bulk's places. A held layer of O covers its back. Its cell has 48 Ti, 36 N and 24 O, and one adsorbate on one side, which is 1.08 per nm².", "search": "The learned potential PET-MAD with D3 and another learned potential proposed poses from 208 starts and 24 further moves. DFT took a few steps in 13 trials, and went on to relax 5. The search was for the whole molecule, and didn't look for its reactions, whose products may lie much lower. Starts were put in contact, so a barrier may lie between the gas and a structure here.", "known_errors": "This sort of face wasn't checked against measurements. On others r²SCAN+rVV10 mostly bound small adsorbates too strongly, with mean errors of 23% for atoms, radicals and CO on bare metals, 31% for other molecules there and 41% on bare conducting compounds. Against the RPA on its own structures, on Cu, Ru, Mo and TiN, r²SCAN+rVV10 bound molecules more strongly by 0.42 eV on average (44%, in 38 cases), and atoms and radicals by 0.45 eV (12%, in 17). rev-vdW-DF2 did so by 21% and 13%. In 70 random cases, two searches that were at least as thorough as this one differed by over 0.05 eV in five (by up to 1.2 eV, or about 50%), and in a sixth only one of them found a minimum with the molecule whole. So a lower structure is missed in a few per cent or more. In 25 cases, 1.3 to 2 times the area moved the energy by 0.02 eV on average (1%), and 0.19 at most. On ten metallic faces two more held layers moved CO's and O's energies by 0.06 eV on average (2%), and by 0.13 at most.", "notes": ["The full, ordered layer is an idealised ending."], "adsorption_energy_eV": {"r²SCAN+rVV10": -0.25, "rev-vdW-DF2": -0.2, "vdW-DF2": -0.23}, "agreement": "The 3 functionals agree on the sign. They span 0.05 eV, or 20% of r²SCAN+rVV10's value.", "lower_product_from_another_start": {"about": "So in r²SCAN+rVV10 the whole adsorbate is at best metastable. The barrier to this wasn't calculated and may be high, and other products may lie lower.", "binding": "It is split into 2 × Cl (bonded to the surface's Ti). Within the adsorbate 1 Cl–Cl bond opened. Within the slab 6 Ti–N bonds opened.", "energy_from_the_same_zero_eV": {"r²SCAN+rVV10": -3.56, "rev-vdW-DF2": -3.07, "vdW-DF2": -4.69}}, "in_r²SCAN+rVV10": {"geometry": {"about": "A bond here is a distance within 0.4 Å of the sum of two covalent radii, or 0.3 Å with H.", "binding": "No atom of it is within bonding distance of the surface, and it has no ordinary hydrogen bond.", "pair_that_comes_nearest_to_a_bond_ang": {"adsorbate Cl to surface Ti": 3.82}, "height_of_its_lowest_Cl_over_the_outermost_O_ang": 2.9, "its_most_changed_bonds_free_and_adsorbed_ang": {"Cl–Cl": [[1.99, 1.99]]}, "largest_move_in_the_slab_but_for_H_ang": {"O": 0.01}, "shortest_distance_to_its_periodic_images_ang": 8.36}, "parts_of_the_energy_eV": {"straining_the_slab": 0.0, "straining_the_adsorbate": 0.0, "joining_the_two_in_those_shapes": -0.25}, "rVV10's_term_within_the_whole_eV": -0.18, "bader_charges_e": {"net_on_the_adsorbate's_atoms": 0.01}, "dipole_of_the_free_adsorbate_debye": 0.0, "work_function_clean_and_covered_eV": [5.64, 5.61], "d_band_centre_of_the_clean_site_from_the_fermi_level_eV": {"Ti": 0.69}, "vibrations": {"about": "Harmonic and unscaled. The slab is fixed. Modes against the surface are rough, and those under 100 cm⁻¹ aren't listed.", "free_per_cm": [554], "adsorbed_per_cm": [552], "change_of_zero_point_energy_on_adsorption_eV": 0.01}, "other_relaxed_structures": [{"binding": "No atom of it is within bonding distance of the surface, and it has no ordinary hydrogen bond.", "energy_from_the_same_zero_eV": -0.22}], "structure": {"about": "In Å, from the slab's nearest atom, with z along the outward normal.", "cell_ang": [[10.347, 0.0, 0.0], [-5.174, 8.961, 0.0], [0.0, 0.0, 26.0]], "adsorbate": ["Cl 3.57 0.02 2.90", "Cl 1.58 0.05 2.91"], "nearest_atoms_of_the_slab": ["O 0.00 0.00 0.00", "O 5.19 0.00 0.00", "O 2.59 1.50 0.00", "O 2.59 -1.49 0.00", "Ti 3.46 0.01 -0.92", "Ti 0.88 1.50 -0.92", "Ti 0.88 -1.48 -0.92", "O 0.01 2.99 0.00", "O 5.18 2.99 0.00", "O 5.18 -2.99 0.00"]}}, "as_the_other_functionals_relaxed_it": {"rev-vdW-DF2": {"lattice_longer_by_percent": 0.1, "distance_from_its_Cl_to_Ti_ang": 3.89}, "vdW-DF2": {"lattice_longer_by_percent": 2.5, "distance_from_its_Cl_to_Ti_ang": 4.01, "note": "Relaxed again without the adsorbate, its slab ended 0.02 eV below its first form in this functional, and its energies count from that lower one."}}, "orbital_levels_from_the_vacuum_eV": {"about": "An empty level within 1.2 eV of the vacuum is left out.", "r²SCAN+rVV10": {"free_adsorbate": {"highest_filled": -7.58, "lowest_empty": -4.12}}}, "runs_below": "They are those on the slab with its adsorbate, and any that ran out of memory. The references' had like inputs, and are left out with their warnings. The first steps were stopped after six on purpose, which the DFT code can call a failure.", "run_times": ["relaxations with a learned potential, and not DFT (110 atoms): 22 s on one shared H100.", "search for poses with the learned potential PET-MAD-S 1.6.0 and D3 (110 atoms): 410 s on 16 vCPUs (Intel Xeon).", "r²SCAN+rVV10 first steps from several poses in the DFT code, 4 runs (110 atoms): 337 to 804 s each on 8 vCPUs (AMD EPYC, Intel Xeon).", "r²SCAN+rVV10 relaxation, 5 runs (110 atoms): 59 to 225 s each on 8 vCPUs (AMD EPYC).", "r²SCAN+rVV10 forces at displaced structures, for vibrations, in the DFT code (110 atoms): 841 s on 8 vCPUs (Intel Xeon).", "r²SCAN+rVV10 single point, 4 runs (110 atoms): 363 to 1,127 s each on 8 vCPUs (AMD EPYC, Intel Xeon).", "rev-vdW-DF2 relaxation, 2 runs (110 atoms): 81 to 358 s each on 8 vCPUs (AMD EPYC).", "rev-vdW-DF2 single point, 2 runs (110 atoms): 92 to 94 s each on 8 vCPUs (AMD EPYC).", "vdW-DF2 relaxation, 2 runs (110 atoms): 301 to 497 s each on 8 vCPUs (AMD EPYC, Intel Xeon).", "vdW-DF2 single point, 2 runs (110 atoms): 136 to 155 s each on 8 vCPUs (Intel Xeon)."]}